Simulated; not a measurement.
{"formula": "Rb2CaMgSb2", "space_group": "P-4m2", "property": "band gap under pressure", "method": {"name": "r²SCAN+rVV10, from cells of slightly less and more volume with the shape and atoms relaxed, at 0 K", "program": "dft", "known_error": "In our tests of r²SCAN on nine mostly stiff crystals without moments, the gap's dE/d ln V was on average 1.0 eV from the measured one and its dE/dP 7 meV per GPa, though a soft crystal's error per GPa can be many times that."}, "notes": ["The slopes leave out spin–orbit coupling, which can change them.", "The remaining notes are on the crystal's structure and ground state.", "The gap in r²SCAN+rVV10 is typically 20 to 30% too narrow, by our tests.", "With spin–orbit coupling a gap in r²SCAN+rVV10 is usually too narrow, so it needn't be nearer the real one than the gap without."], "values": {"gap_slope_with_pressure_meV_per_GPa": 125, "gap_slope_with_log_volume_eV": -2.84, "least_direct_gap_slope_with_log_volume_eV": -3.13, "hydrostatic_bulk_modulus_GPa": 22.7}, "structure": {"cell": {"a": 5.09, "c": 8.496}, "sites": [["Rb", "2g", 0, 0.5, 0.3589], ["Ca", "1a", 0, 0, 0], ["Mg", "1b", 0.5, 0.5, 0], ["Sb", "2g", 0, 0.5, 0.8025]], "relaxed_in": "r²SCAN+rVV10", "starting_structure": "a calculated one from the Open Quantum Materials Database"}, "ground_state": {"method": "r²SCAN+rVV10", "program": "dft", "energy_above_hull_meV_per_atom": 6, "band_gap_eV": 1.66, "band_gap_with_spin_orbit_eV": 1.5, "magnetic_order": "none"}, "notes_on_the_results": {"notes": ["With 2% less and more volume (steps of 0.02 in ln V), and the shape and atoms relaxed, the pressure changes by +0.48 and −0.43 GPa, which is a bulk modulus of 22.7 GPa. Each 1% of volume changes a by 0.30% and c by 0.40%.", "The r²SCAN+rVV10 gap changes by +56 meV when squeezed and by −57 meV when stretched, so dE/d ln V is −2.84 eV and dE/dP is 124.7 meV per GPa.", "The least direct gap changes by +62 meV when squeezed and by −63 meV when stretched, so its dE/d ln V is −3.13 eV and its dE/dP is 137.9 meV per GPa."]}, "run_times": {"this_property": ["r²SCAN+rVV10 relaxation in a fixed cell, 3 runs (6 atoms, 192 k-points): from 16 s (1 step) to 33 s (4 steps) on 4 vCPUs (Intel Xeon), summing to 78 s.", "r²SCAN+rVV10 relaxation in a fixed cell, 2 runs (6 atoms, 192 k-points): 9 s (1 step) and 13 s (4 steps) on 16 vCPUs (Intel Xeon).", "r²SCAN+rVV10 single point with band energies, 3 runs (6 atoms, 75 k-points, bands at 30 k-points): 15 to 16 s each on 4 vCPUs (Intel Xeon), summing to 46 s.", "Together these used 14 vCPU-minutes."]}}